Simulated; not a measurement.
{"material": "Hf0.5Zr0.5O2 with Al on 3.12% of the cation sites, Y on 3.12% of the cation sites and compensating vacancies on 1.56% of the O sites, stress-free", "series": ["Fluorite oxides with 1 Al on cation sites, 1 Y on cation sites and 1 anion vacancy, in a cell of 32 formula units, stress-free: the host changes", "Hf0.5Zr0.5O2 with 1 Al on cation sites, 1 X on cation sites and 1 anion vacancy, in a cell of 32 formula units, stress-free: the element X changes", "Hf0.5Zr0.5O2 with n Al on cation sites, n Y on cation sites and n anion vacancies, in a cell of 32 formula units, stress-free: the number n changes"], "method": "Plane-wave PAW DFT in our DFT code, with static nuclei, in a neutral periodic cell of 32 formula units, Hf15Zr15AlYO63. Structures were searched with the learned potential PET-MAD, which also proposed the steps, and relaxed on r²SCAN+rVV10's forces at the k-point (¼, ¼, ¼). Values in r²SCAN, PBEsol and LDA are each relaxed again in that functional, on its own lattice, and HSE06's are single points on the r²SCAN+rVV10 structures. Energies, gaps and charges are taken on four k-points that include Γ, after a search for lower electronic states, which also tries spin in the main method, and in the others if the gap is narrow. A gap is between the last filled and the first empty level there, a defect's included. The smooth cutoff is centred at 570 eV, or 510 eV in HSE06. The cell's edges are free and its angles held. The polar phase's long axis is a, its polar and spacer layers alternate along b, and its polar axis is c. Space groups are those of the pure oxides. The starting state was tested for a plateau by relaxing its atoms further, towards 0.001 eV/Å, and then its cell if they moved, and any fall of over 0.5 meV per formula unit was kept. The reversed states and any minimum on a route weren't tested so. The cations are in one fixed quasi-random arrangement. Coordinations are Hoppe's effective ones, with their weighted bond lengths. The dopants' and vacancies' sites aren't searched again in the reversed state, so it can differ in energy. Uniform reversal is a climbing elastic band on which the rows of anions along c are held in step, as is the ions' net shift along a and b. The atoms are otherwise free. A barrier is its top over the starting state. That top wasn't tested for a second unstable direction, so a lower way may lie beside it. The polarisation is half the charge that a reversal moves along c, by Berry phases. Those phases, and the images' and the reversed state's energies, are at (¼, ¼, ¼). The steepest slope is the field along c at which the band's own path would run downhill throughout. Nothing is relaxed in a field, so it only estimates the intrinsic coercive field. Real films switch by nuclei and moving walls, at lower fields. The free path holds no atoms, and its barrier depends on the cell's size. It was searched with PET-MAD, on which its way between the saddles rests. The other methods have only the saddle that is highest in the main one.", "known_errors": ["The checks against measurements give mean differences, for r²SCAN+rVV10 unless another method is named. Our marks were set beforehand. A value's is in brackets, and changes between compositions or stresses have to be within 50% of their size, with 80% going the right way.", "The polarisation by the tetragonal route, against spontaneous ones inferred from Y-doped HfO2 films: 12% off on 3 values (mark 20%). This met our marks.", "That polarisation, against √3 times the remanent one of (111) HfO2 films with Ce, Y or Zr: 2.1 times as large on 5 values (mark 20%); the changes are 46% off; 2 of 2 go the right way. This missed our marks. A remanent value counts only the part of a film that is polar and switches.", "The steepest slope of a uniform reversal's energy against its polarisation, on the route where it's least, against the coercive fields along c of (111) HfO2 films with Ce, Y or Zr: 7.7 times as large on 5 values (mark 50%). This missed our marks. Films switch by nuclei and moving walls.", "Barriers have no measured values. Other dopants weren't checked, nor the effects of vacancies or strain.", "VASP's r²SCAN+rVV10 differs by 4% on 22 barriers (of 74 meV per formula unit on average).", "In undoped crystals, on 24 barriers (of 106 meV per formula unit on average), the differences from the RPA are 5% for r²SCAN+rVV10, 7% for r²SCAN, 5% for PBEsol, 9% for LDA and 12% for HSE06.", "The free path is searched twice, the second time harder, and the lower sound one is kept. ", "Our DFT code warns that the Berry phases' mesh is coarse, but 2×2×4 k-points changed 15 polarisations by 0.3% at most.", "Another quasi-random arrangement of the dopants changed 48 uniform barriers by 11% on average, and 37 meV per formula unit at most."], "starting_state": {"r²SCAN+rVV10": {"a_b_c_A": [5.255, 5.049, 5.08], "volume_per_cation_site_A3": 33.69, "by_element": {"Al": {"coordination": 4.9, "bond_A": 1.882, "bader_charge_e": 2.58}, "Hf": {"coordination": 6.7, "bond_A": 2.126, "bader_charge_e": 2.73}, "Zr": {"coordination": 6.5, "bond_A": 2.14, "bader_charge_e": 2.69}, "Y": {"coordination": 6.8, "bond_A": 2.261, "bader_charge_e": 2.25}, "O": {"coordination": 3.3, "bond_A": 2.125, "bader_charge_e": -1.37}}, "mean_anion_shifts_from_fluorite_A": {"tetragonal_along_a": 0.35, "polar_along_c": 0.252, "antipolar_along_c": 0.26}}, "gap_eV": {"r²SCAN+rVV10": 4.14, "HSE06": 5.3}}, "uniform_reversal": {"by the tetragonal structure": {"motion": "The threefold oxygens go back through their fluorite sites, and the same layers end polar.", "barrier_meV_per_formula_unit": {"r²SCAN+rVV10": 41.2, "r²SCAN": 39.4, "LDA": 35.8, "HSE06": 40.0}, "polarisation_uC_per_cm2": {"r²SCAN+rVV10": 47.3, "r²SCAN": 45.1, "PBEsol": 48.1, "LDA": 50.3}, "steepest_slope_as_a_field_there_and_back_MV_per_cm": {"r²SCAN+rVV10": [9.8, 8.7], "r²SCAN": [9.4, 8.0], "PBEsol": [9.8, 8.8], "LDA": [9.0, 8.5]}, "reversed_state's_energy_meV_per_formula_unit": {"r²SCAN+rVV10": 12.0, "r²SCAN": 13.8, "PBEsol": 10.1, "LDA": 8.7}, "r²SCAN+rVV10": {"band": "It began as a straight one by the undistorted tetragonal structure, since a band by way of the relaxed tetragonal minimum was higher.", "anions'_mean_travel_against_the_cations_A": 0.517, "effective_charge_of_an_anion_over_that_travel_e": -1.95, "images": {"charge_switched_uC_per_cm2": [0.0, 6.1, 12.4, 20.0, 29.9, 37.3, 48.1, 59.4, 69.7, 75.8, 82.6, 88.8, 94.7], "energy_meV_per_formula_unit": [0.0, 5.9, 18.7, 30.4, 34.8, 32.3, 28.0, 34.6, 41.2, 38.2, 28.1, 16.9, 12.0], "largest_force_left_eV_per_A": 0.03}}, "top": {"r²SCAN+rVV10": {"a_b_c_A": [5.226, 5.074, 5.08], "volume_per_cation_site_A3": 33.68, "by_element": {"Al": {"coordination": 3.9, "bond_A": 1.801, "bader_charge_e": 2.57}, "Hf": {"coordination": 6.3, "bond_A": 2.121, "bader_charge_e": 2.73}, "Zr": {"coordination": 6.3, "bond_A": 2.135, "bader_charge_e": 2.69}, "Y": {"coordination": 7.5, "bond_A": 2.294, "bader_charge_e": 2.26}, "O": {"coordination": 3.1, "bond_A": 2.116, "bader_charge_e": -1.37}}, "mean_anion_shifts_from_fluorite_A": {"tetragonal_along_a": 0.297, "polar_along_c": -0.124, "antipolar_along_c": -0.091}}, "gap_eV": {"r²SCAN+rVV10": 4.38, "HSE06": 5.54}}}, "with the layers changing roles": {"motion": "The spacer layers turn polar as the polar ones turn into spacers. Halfway is the Pbcn structure, or the tetragonal one where the antipolar shift vanishes.", "barrier_meV_per_formula_unit": {"r²SCAN+rVV10": 89.8, "r²SCAN": 65.5, "PBEsol": 87.1, "HSE06": 52.8}, "HSE06_along_the_band": {"about": "The r²SCAN+rVV10 top is image 7, where the start is 0. HSE06 was run on each inner image whose r²SCAN+rVV10 energy over the start is positive and exceeds 80% of HSE06's at that top, and its highest counts as its top. Its own path wasn't relaxed.", "energy_by_image_meV_per_formula_unit": {"2": 27.8, "3": 44.2, "4": 44.8, "5": 35.1, "6": 34.7, "7": 37.6, "8": 41.2, "9": 52.8, "10": 42.4, "11": 24.9}}, "another_way": "In r²SCAN+rVV10 this band keeps an antipolar shift halfway, as the Pbcn structure does. A second band to the same state, begun by the tetragonal structure, has a barrier of 43.6 meV per formula unit. So this route's other values aren't for the lowest way to that state.", "polarisation_uC_per_cm2": {"r²SCAN+rVV10": 46.6, "r²SCAN": 44.0, "PBEsol": 47.1, "LDA": 49.6}, "steepest_slope_as_a_field_there_and_back_MV_per_cm": {"r²SCAN+rVV10": [16.6, 11.0], "r²SCAN": [13.0, 8.4], "PBEsol": [15.9, 10.4]}, "reversed_state's_energy_meV_per_formula_unit": {"r²SCAN+rVV10": 22.0, "r²SCAN": 21.8, "PBEsol": 21.9, "LDA": 23.5}, "no_field": "In LDA the band takes another way, or is too irregular for one.", "antipolar_shift_near_halfway_A": {"r²SCAN+rVV10": 0.34, "r²SCAN": 0.34, "PBEsol": 0.34, "LDA": 0.03}, "r²SCAN+rVV10": {"anions'_mean_travel_against_the_cations_A": 0.511, "effective_charge_of_an_anion_over_that_travel_e": -1.95, "images": {"charge_switched_uC_per_cm2": [0.0, 9.7, 19.9, 29.2, 37.3, 44.8, 45.8, 46.4, 44.5, 56.1, 69.9, 82.9, 93.2], "energy_meV_per_formula_unit": [0.0, 13.1, 45.9, 74.6, 87.8, 89.7, 89.8, 89.9, 89.6, 84.4, 59.3, 31.7, 22.0], "largest_force_left_eV_per_A": 0.04}}, "top": {"r²SCAN+rVV10": {"a_b_c_A": [5.595, 5.0, 5.17], "volume_per_cation_site_A3": 36.16, "by_element": {"Al": {"coordination": 4.9, "bond_A": 1.873, "bader_charge_e": 2.58}, "Hf": {"coordination": 5.7, "bond_A": 2.078, "bader_charge_e": 2.73}, "Zr": {"coordination": 5.6, "bond_A": 2.091, "bader_charge_e": 2.69}, "Y": {"coordination": 5.9, "bond_A": 2.223, "bader_charge_e": 2.26}, "O": {"coordination": 2.8, "bond_A": 2.079, "bader_charge_e": -1.37}}, "mean_anion_shifts_from_fluorite_A": {"tetragonal_along_a": 0.518, "polar_along_c": -0.002, "antipolar_along_c": 0.334}}, "gap_eV": {"r²SCAN+rVV10": 4.28, "HSE06": 5.46}}}, "across the cation planes": {"motion": "The threefold oxygens go on through a plane of cations, by the Pbcm structure. That moves charge the opposite way to the other two routes.", "barrier_meV_per_formula_unit": {"r²SCAN+rVV10": 134.4, "r²SCAN": 147.4, "PBEsol": 135.8, "LDA": 131.2, "HSE06": 164.3}, "polarisation_uC_per_cm2": {"r²SCAN+rVV10": 70.3, "r²SCAN": 71.7, "PBEsol": 69.8, "LDA": 69.4}, "steepest_slope_as_a_field_there_and_back_MV_per_cm": {"r²SCAN+rVV10": [14.0, 13.7], "r²SCAN": [14.8, 14.4], "PBEsol": [14.6, 14.1], "LDA": [15.0, 14.6]}, "reversed_state's_energy_meV_per_formula_unit": {"r²SCAN+rVV10": 0.3, "r²SCAN": 0.1, "PBEsol": 0.1, "LDA": 0.1}, "r²SCAN+rVV10": {"anions'_mean_travel_against_the_cations_A": 0.746, "effective_charge_of_an_anion_over_that_travel_e": -2.01, "images": {"charge_switched_uC_per_cm2": [0.0, 8.0, 17.9, 32.5, 49.9, 69.3, 89.6, 107.4, 121.9, 132.4, 140.7], "energy_meV_per_formula_unit": [0.0, 10.0, 29.7, 67.7, 113.8, 134.2, 115.0, 72.2, 32.1, 10.3, 0.3], "largest_force_left_eV_per_A": 0.04}}, "top": {"r²SCAN+rVV10": {"a_b_c_A": [5.255, 5.001, 5.002], "volume_per_cation_site_A3": 32.86, "by_element": {"Al": {"coordination": 4.9, "bond_A": 1.872, "bader_charge_e": 2.58}, "Hf": {"coordination": 6.2, "bond_A": 2.112, "bader_charge_e": 2.71}, "Zr": {"coordination": 6.2, "bond_A": 2.129, "bader_charge_e": 2.67}, "Y": {"coordination": 6.6, "bond_A": 2.271, "bader_charge_e": 2.24}, "O": {"coordination": 3.1, "bond_A": 2.102, "bader_charge_e": -1.36}}, "mean_anion_shifts_from_fluorite_A": {"tetragonal_along_a": 0.349, "polar_along_c": 0.61, "antipolar_along_c": 0.611}}, "gap_eV": {"r²SCAN+rVV10": 4.05, "HSE06": 5.14}}}}, "easiest_uniform_route": {"r²SCAN+rVV10": "by the tetragonal structure", "HSE06": "by the tetragonal structure", "note": "r²SCAN+rVV10 counts the second band with the layers changing roles. The other methods have only the first bands."}, "lowest_free_path_found": {"search": "PET-MAD relaxed 14 paths, towards 3 reversed states. The one that was kept, by its r²SCAN+rVV10 top, began as the route by the tetragonal structure, taken as a moving front. It has 3 high summits in PET-MAD, of which r²SCAN+rVV10 refined 1. No path began from the second, lower band with the layers changing roles, which might have led to a lower one.", "barrier_meV_per_formula_unit": {"r²SCAN+rVV10": 25.8, "r²SCAN": 29.0, "PBEsol": 24.3, "LDA": 13.4, "HSE06": 28.1}, "r²SCAN+rVV10": {"barrier_eV_per_cell": 0.83, "barrier_over_the_lowest_uniform_one": 0.63, "rows_of_oxygen_at_the_top": {"under a fifth of the way": 0, "on their way": 8, "over four fifths of the way": 0}}, "top": {"r²SCAN+rVV10": {"a_b_c_A": [5.189, 5.073, 5.077], "volume_per_cation_site_A3": 33.41, "by_element": {"Al": {"coordination": 4.6, "bond_A": 1.854, "bader_charge_e": 2.58}, "Hf": {"coordination": 6.4, "bond_A": 2.126, "bader_charge_e": 2.73}, "Zr": {"coordination": 6.7, "bond_A": 2.153, "bader_charge_e": 2.69}, "Y": {"coordination": 7.7, "bond_A": 2.297, "bader_charge_e": 2.26}, "O": {"coordination": 3.3, "bond_A": 2.131, "bader_charge_e": -1.37}}, "mean_anion_shifts_from_fluorite_A": {"tetragonal_along_a": 0.261, "polar_along_c": 0.02, "antipolar_along_c": 0.033}}, "gap_eV": {"r²SCAN+rVV10": 4.6, "HSE06": 5.77}}}, "changes": {"from": "Hf0.5Zr0.5O2, stress-free", "the barrier to uniform reversal by the tetragonal structure, in meV per formula unit": {"r²SCAN+rVV10": -21.0, "r²SCAN": -21.7, "PBEsol": -19.5, "LDA": -21.1, "HSE06": -19.4, "methods_agree_on_the_sign": "yes"}, "the barrier to uniform reversal with the layers changing roles, in meV per formula unit": {"r²SCAN+rVV10": -8.5, "r²SCAN": -4.6, "PBEsol": -10.2, "HSE06": -1.5, "methods_agree_on_the_sign": "too close to tell among these, but there is no value in LDA"}, "the barrier to uniform reversal across the cation planes, in meV per formula unit": {"r²SCAN+rVV10": -13.8, "r²SCAN": -14.4, "PBEsol": -16.6, "LDA": -17.1, "HSE06": -17.2, "methods_agree_on_the_sign": "yes"}, "the barrier on the lowest free path found, in meV per formula unit": {"methods_agree_on_the_sign": "yes", "note": "The two paths lead to different reversed states, by different routes, which the methods can rank differently."}, "the polarisation that reverses by the tetragonal structure, in μC/cm²": {"r²SCAN+rVV10": -6.5, "r²SCAN": -6.9, "PBEsol": -6.4, "LDA": -6.4, "methods_agree_on_the_sign": "yes"}, "the polarisation that reverses across the cation planes, in μC/cm²": {"r²SCAN+rVV10": 3.0, "r²SCAN": 3.2, "PBEsol": 2.8, "LDA": 2.7, "methods_agree_on_the_sign": "yes"}}, "r²SCAN+rVV10_structure_at_the_top_by_the_tetragonal_structure": {"cell_A": [[10.452, 0.0, 0.0], [0.0, 10.148, 0.0], [0.0, 0.0, 10.161]], "fractional_positions": {"Al": "0.0277 0.0352 0.0639", "Hf": "0.9880 0.0044 0.5290; 0.0030 0.2354 0.7856; 0.9941 0.4932 0.5176; 0.0040 0.7544 0.2679; 0.2309 0.2449 0.5301; 0.2410 0.7461 0.5221; 0.5051 0.2520 0.2740; 0.5031 0.2508 0.7708; 0.4907 0.5067 0.0270; 0.4875 0.5040 0.5199; 0.5056 0.7452 0.2792; 0.7405 0.0138 0.7638; 0.7438 0.2455 0.0202; 0.7394 0.2506 0.5187; 0.7371 0.7456 0.0291", "Zr": "0.0035 0.2504 0.2771; 0.9888 0.5066 0.0276; 0.0167 0.7288 0.7613; 0.2546 0.0023 0.2757; 0.2521 0.9968 0.7771; 0.2500 0.2506 0.0246; 0.2570 0.4974 0.7768; 0.2455 0.7522 0.0220; 0.4930 0.0044 0.0263; 0.4862 0.0103 0.5231; 0.5085 0.7469 0.7702; 0.7582 0.9984 0.2657; 0.7526 0.5036 0.2733; 0.7565 0.5052 0.7708; 0.7490 0.7499 0.5231", "Y": "0.2472 0.5062 0.2706", "O": "0.1507 0.1342 0.1554; 0.0980 0.1140 0.4013; 0.1369 0.1139 0.6559; 0.0915 0.0997 0.9124; 0.0927 0.3750 0.1326; 0.1445 0.3625 0.3938; 0.0776 0.3559 0.6348; 0.1648 0.3422 0.8698; 0.1316 0.6402 0.1386; 0.0961 0.6254 0.3988; 0.1469 0.6155 0.6452; 0.1071 0.5983 0.8887; 0.0895 0.8909 0.1376; 0.1640 0.8592 0.3768; 0.0907 0.8609 0.6245; 0.1508 0.8501 0.8729; 0.4002 0.1354 0.1473; 0.3466 0.1396 0.3987; 0.3876 0.1353 0.6488; 0.3491 0.1294 0.8965; 0.3474 0.3895 0.1191; 0.4110 0.3914 0.3758; 0.3320 0.3890 0.6223; 0.4130 0.3911 0.8750; 0.3948 0.6421 0.1422; 0.3605 0.6455 0.3992; 0.3970 0.6313 0.6479; 0.3542 0.6328 0.8957; 0.3368 0.8954 0.1243; 0.4147 0.8979 0.3725; 0.3393 0.8859 0.6293; 0.4115 0.8854 0.8801; 0.6507 0.1175 0.1434; 0.5994 0.1199 0.3955; 0.6368 0.1293 0.6439; 0.5970 0.1195 0.8929; 0.5916 0.3622 0.1255; 0.6566 0.3623 0.3767; 0.5841 0.3703 0.6295; 0.6648 0.3599 0.8739; 0.6379 0.6161 0.1476; 0.6050 0.6164 0.3985; 0.6490 0.6283 0.6480; 0.6062 0.6184 0.8967; 0.5888 0.8617 0.1289; 0.6636 0.8590 0.3752; 0.5940 0.8769 0.6323; 0.6770 0.8662 0.8797; 0.9055 0.1286 0.1433; 0.8495 0.1337 0.3944; 0.8875 0.1355 0.6445; 0.8458 0.1280 0.8885; 0.8403 0.3837 0.1272; 0.9018 0.3885 0.3761; 0.8298 0.3942 0.6194; 0.9125 0.3915 0.8756; 0.8868 0.6312 0.1479; 0.8510 0.6347 0.3932; 0.8993 0.6267 0.6399; 0.8613 0.6546 0.8916; 0.8428 0.8815 0.1227; 0.9096 0.8886 0.3841; 0.8484 0.8834 0.6506"}}, "notes_on_the_results": {"doubts": ["In LDA the band with the layers changing roles settled on another way than in r²SCAN+rVV10, so its top (41.4 meV per formula unit) isn't counted as this route's barrier."]}, "run_times": ["tighter r²SCAN+rVV10 relaxations of the phases in our DFT code, 13 runs (95 atoms): 77 to 355 s each on 8 vCPUs (AMD EPYC, Intel Xeon).", "one route's r²SCAN+rVV10 relaxations and elastic bands in our DFT code, with starts and steps from PET-MAD, 5 runs (95 atoms): 914 to 2,043 s each on 8 vCPUs (AMD EPYC, Intel Xeon).", "a search for paths with PET-MAD, and its r²SCAN+rVV10 saddles in our DFT code, 2 runs (95 atoms): 1,717 to 1,951 s each on 16 vCPUs (AMD EPYC, Intel Xeon).", "r²SCAN+rVV10 single points in our DFT code, with a search for lower electronic states and Bader charges (95 atoms): 2,256 s on 8 vCPUs (AMD EPYC 9755).", "the phases, bands and saddle relaxed again in r²SCAN, in our DFT code, with steps from PET-MAD (95 atoms): 1,886 s on 8 vCPUs (AMD EPYC).", "tighter r²SCAN relaxations of the phases in our DFT code (95 atoms): 221 s on 8 vCPUs (AMD EPYC).", "r²SCAN single points in our DFT code, with a search for lower electronic states (95 atoms): 1,455 s on 8 vCPUs (Intel Xeon).", "the phases, bands and saddle relaxed again in PBEsol, in our DFT code, with steps from PET-MAD (95 atoms): 2,199 s on 8 vCPUs (Intel Xeon).", "tighter PBEsol relaxations of the phases in our DFT code (95 atoms): 319 s on 8 vCPUs (Intel Xeon).", "PBEsol single points in our DFT code, with a search for lower electronic states (95 atoms): 229 s on 8 vCPUs (Intel Xeon).", "the phases, bands and saddle relaxed again in LDA, in our DFT code, with steps from PET-MAD (95 atoms): 2,225 s on 8 vCPUs (AMD EPYC).", "tighter LDA relaxations of the phases in our DFT code (95 atoms): 318 s on 8 vCPUs (Intel Xeon).", "LDA single points in our DFT code, with a search for lower electronic states (95 atoms): 151 s on 8 vCPUs (AMD EPYC).", "HSE06 single points in our DFT code, with a search for lower electronic states (95 atoms): 4,114 s on 16 vCPUs (Intel Xeon).", "r²SCAN+rVV10 single points in our DFT code, with a search for lower electronic states and Berry phases (95 atoms): 3,666 s on 8 vCPUs (Intel Xeon).", "r²SCAN single points in our DFT code, with a search for lower electronic states and Berry phases (95 atoms): 5,083 s on 8 vCPUs (Intel Xeon).", "PBEsol single points in our DFT code, with a search for lower electronic states and Berry phases (95 atoms): 460 s on 8 vCPUs (AMD EPYC).", "LDA single points in our DFT code, with a search for lower electronic states and Berry phases (95 atoms): 865 s on 8 vCPUs (Intel Xeon).", "r²SCAN+rVV10 single points in our DFT code, with a search for lower electronic states, 3 runs (95 atoms): 220 to 492 s each on 8 vCPUs (AMD EPYC, Intel Xeon).", "HSE06 single points in our DFT code, with a search for lower electronic states (95 atoms): 88 s on one H100."]}